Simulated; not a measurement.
{"formula": "Sr2SnO2S2", "space_group": "C2/m", "property": "lattice thermal conductivity", "of": {"temperature_K": 300}, "method": {"name": "the phonons' Boltzmann equation with three-phonon, four-phonon and isotope scattering, and wave-like tunnelling between branches, on forces from r²SCAN", "program": "The DFT code, phono3py 4.13 and FourPhonon 1.3, with our own scripts for the force constants", "known_error": "In our test of r²SCAN near 300 K on 44 crystals that are bonded in three dimensions, it lay typically 13% above single crystals' measured values and 50% above polycrystals', and one in ten was off by a factor of 2."}, "notes": ["The crystal is taken as perfectly ordered, and any mixing of its elements on one kind of site, as in a solid solution, would usually lower the conductivity, and greatly if their masses differ widely.", "The conductivity is a mean over directions, for the perfect lattice as it is at 0 K, whether or not that survives to this temperature.", "The force constants were fitted to the forces in 206 randomly displaced supercells, with Born charges found by perturbation theory with r²SCAN.", "The strongest bonds set the cubic forces' share, which says little of a loosely held atom.", "The carriers' medians are weighted by the heat that each mode carries, and that of the free path needn't be the product of the other two. These medians follow whichever modes still carry the heat, so more scattering can raise them.", "Branches are counted from the lowest at each wavevector.", "The phonons' mesh has 1,710 wavevectors, and a listed mode's share of the heat is that of all its equivalent wavevectors together. The modes nearest Γ also stand for the longer waves that the mesh misses, so their shares, and those of the lowest frequencies, depend on the mesh.", "Tunnelling between branches is in the conductivity, and is left out of the shares of the heat and of the medians.", "Wavevectors q are in the reciprocal axes of the conventional cell.", "The values leave out spin–orbit coupling.", "The remaining notes are on the crystal's structure and ground state.", "The gap in r²SCAN is typically 20 to 30% too narrow, by our tests."], "structure": {"cell": {"a": 12.135, "b": 3.831, "c": 7.023, "beta": 121.19}, "sites": [["Sr", "4i", 0.1881, 0, 0.7279], ["Sn", "2a", 0, 0, 0], ["O", "4i", 0.1811, 0, 0.075], ["S", "4i", 0.4455, 0, 0.7004]], "relaxed_in": "r²SCAN", "starting_structure": "a calculated one from the Alexandria database"}, "values": {"conductivity_W_per_m_K": 3.7, "conductivity_by_axis_W_per_m_K": {"a": 3.5, "b": 4.3, "c": 3.3}, "principal_conductivities_W_per_m_K": [3.1, 3.5, 4.3], "isotopically_pure_conductivity_W_per_m_K": 3.7, "conductivity_in_100_nm_grains_W_per_m_K": 2.5, "conductivity_by_axis_within_one_100_nm_grain_W_per_m_K": {"a": 2.4, "b": 3.3, "c": 1.9}, "frequency_below_which_heat_is_carried_in_100_nm_grains_cm-1": {"50%": 67, "90%": 225}, "percent_of_heat_by_the_lowest_three_branches_in_100_nm_grains": 60, "lattice_thermal_diffusivity_mm2_per_s": 2.0, "isochoric_heat_capacity_MJ_per_m3_K": 1.82, "heat_carriers": {"median_free_path_nm": 32, "median_speed_km_per_s": 2.6, "median_lifetime_ps": 11, "percent_of_heat_capacity_that_carries_half_the_heat": 0.88}, "frequency_below_which_heat_is_carried_cm-1": {"50%": 51, "90%": 177}, "percent_of_heat_by_frequency_cm-1": {"0 to 50": 49, "50 to 100": 25, "100 to 150": 13, "150 to 200": 5, "200 to 250": 2, "250 to 300": 0, "300 to 350": 1, "350 to 400": 2, "over 400": 3}, "percent_of_heat_by_branch": {"1": 19, "2": 28, "3": 25, "4": 3, "5": 4, "6": 5, "7 to 21": 16}, "modes_that_carry_the_most_heat": [{"branch": 2, "at": "q = (0, 0, 1/9)", "equivalent_wavevectors": 2, "frequency_cm-1": 18, "speed_km_per_s": 2.9, "lifetime_ps": 210, "percent_of_heat": 3.5}, {"branch": 3, "at": "q = (1/5, 0, −1/9)", "equivalent_wavevectors": 2, "frequency_cm-1": 32, "speed_km_per_s": 5.1, "lifetime_ps": 47, "percent_of_heat": 2.4}, {"branch": 3, "at": "q = (1/5, 1/19, −1/9)", "equivalent_wavevectors": 4, "frequency_cm-1": 36, "speed_km_per_s": 4.6, "lifetime_ps": 31, "percent_of_heat": 2.1}, {"branch": 3, "at": "q = (0, 1/19, 0)", "equivalent_wavevectors": 2, "frequency_cm-1": 24, "speed_km_per_s": 5.2, "lifetime_ps": 53, "percent_of_heat": 2.0}, {"branch": 2, "at": "q = (0, 1/19, 1/9)", "equivalent_wavevectors": 4, "frequency_cm-1": 23, "speed_km_per_s": 2.9, "lifetime_ps": 74, "percent_of_heat": 2.0}, {"branch": 3, "at": "q = (1/5, 0, 0)", "equivalent_wavevectors": 2, "frequency_cm-1": 32, "speed_km_per_s": 4.9, "lifetime_ps": 41, "percent_of_heat": 1.9}, {"branch": 3, "at": "q = (0, 0, 1/9)", "equivalent_wavevectors": 2, "frequency_cm-1": 29, "speed_km_per_s": 4.6, "lifetime_ps": 41, "percent_of_heat": 1.8}, {"branch": 2, "at": "q = (1/5, 1/19, −1/9)", "equivalent_wavevectors": 4, "frequency_cm-1": 24, "speed_km_per_s": 3.4, "lifetime_ps": 47, "percent_of_heat": 1.7}], "heat_capacity_weighted_anharmonic_linewidth_percent_of_frequency": 3.1, "cubic_forces_at_classical_thermal_displacements_percent_of_harmonic": 17, "four_phonon_percent_of_heat_carrying_phonons_scattering": 7, "tunnelling_percent_of_conductivity": 4}, "ground_state": {"method": "r²SCAN", "program": "dft", "energy_above_hull_meV_per_atom": 65, "magnetic_order": "none"}, "notes_on_the_results": {"notes": ["The direction of the lowest principal value lies 17° from the normal to a and b.", "The conductivity would be 8% higher without four-phonon scattering, and 2% lower in the relaxation-time approximation.", "Our own correction for the longest sound waves, which phono3py's mesh samples poorly, gives 12% of the conductivity.", "The grains' walls are taken to scatter every phonon. The conductivity in grains includes 0.16 W/(m K) of tunnelling, which was calculated again with the walls' scattering added to the modes' widths. The values by axis within one grain include tunnelling.", "Tunnelling isn't calculated again for the mean values without four-phonon scattering and with one isotope of each element, but is held at 0.16 W/(m K).", "By the fitted force constants, the lowest optical mode at Γ is 81 cm⁻¹, moving the atoms mostly along b, with 67% of its kinetic energy on Sn and 29% on Sr; and the lowest mode of the waves that double the cell, at q = (0, 0, 1/2), is 47 cm⁻¹, moving the atoms mostly along b, with 49% of its kinetic energy on Sn, 35% on Sr and 10% on S. A mode can be low because its atoms are heavy, so these shares needn't show which atom is held most loosely.", "A separate calculation of its harmonic spectrum, by frozen waves, found no imaginary mode at its own wavevectors."]}, "run_times": {"this_property": ["Drawing of randomly displaced supercells: 1 s on 4 vCPUs (Intel Xeon).", "r²SCAN single point, 210 runs: from 7 s (21 atoms, 2×2×2 k-mesh) to 24 s (35 atoms, 9 k-points) on 4 vCPUs (AMD EPYC), summing to 46 min.", "r²SCAN DFPT permittivity and Born charges with their ground state (7 atoms, 72 k-points, further k-points of its own for the field's response): 13 s on 16 vCPUs (AMD EPYC).", "phono3py and FourPhonon, phonon Boltzmann transport with three-phonon scattering and randomly sampled four-phonon processes, after a fit of force constants to given forces (7 atoms, 1,710 three-phonon q-points): 6.5 min on 16 vCPUs (AMD EPYC).", "Together these used 4.8 vCPU-hours."]}}